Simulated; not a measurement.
{"formula": "FeAuBr3Cl", "space_group": "P1", "property": "relaxed structure and formation energy", "method": {"name": "r²SCAN+U+rVV10 (U = 2.5 eV on Fe)", "program": "our DFT code", "known_error": "On oxides and halides with a U in our tests, it missed measured formation enthalpies by 0.03 eV per atom and volumes by 2% on average. Its competing phases and elements may have used any of our builds. Put on one zero, their energies agreed within 0.13 meV per atom in nine of ten, but about one magnetic run in fifty ended in another state."}, "notes": ["The values with spin–orbit coupling rest on a further run, with no atom moved and the spins started along c. All the others leave it out. In our tests on six compounds, our DFT code and VASP differed by 0.01 eV per atom on average in the coupling's effect on the formation energy.", "The hull is built from a list of measured and predicted phases of these elements, in the same method. Most of those were relaxed by a learned potential and then loosely by DFT, which in a few left the potential's cell as it was.", "The energies of the metals with a U, and of O₂, F₂ and Cl₂, each have a shift that is fitted to measured formation enthalpies.", "A label such as Br1 counts that element's sites, in the structure's order.", "Our list of phases has no other structure of this formula, so none was compared.", "Its gap is called direct or indirect in the zone of the magnetic cell, which is twice as large as the crystal's primitive cell and folds its bands.", "In our tests on five chlorides and bromides, the gap in r²SCAN with a U was up to 1.5 eV too narrow.", "r²SCAN+U+rVV10 can choose the wrong magnetic order, or give one to a crystal that really has none."], "caution": "Some of these results are doubtful; see the notes after them.", "structure": {"cell": {"a": 5.585, "b": 5.83, "c": 6.736, "alpha": 113.95, "beta": 112.08, "gamma": 95.07}, "sites": [["Fe", "1a", 0, 0, 0], ["Au", "1a", 0.8525, 0.3541, 0.7013], ["Br", "1a", 0.1515, 0.0783, 0.7318], ["Br", "1a", 0.342, 0.8807, 0.228], ["Br", "1a", 0.5768, 0.6542, 0.7169], ["Cl", "1a", 0.8999, 0.3293, 0.2231]], "relaxed_in": "r²SCAN+U+rVV10 (U = 2.5 eV on Fe)", "before_relaxation": {"source": "a calculated one from the Open Quantum Materials Database", "space_group": "P1", "cell": {"a": 6.051, "b": 6.078, "c": 6.904, "alpha": 115.97, "beta": 115.07, "gamma": 90.18}, "sites": [["Fe", "1a", 0, 0, 0], ["Au", "1a", 0.7502, 0.2423, 0.4955], ["Br", "1a", 0.122, 0.0988, 0.7586], ["Br", "1a", 0.3393, 0.8752, 0.2299], ["Br", "1a", 0.6465, 0.6571, 0.7602], ["Cl", "1a", 0.9014, 0.3291, 0.2286]]}}, "values": {"formation_energy_eV_per_atom": -0.477, "energy_above_hull_meV_per_atom": 113, "band_gap_eV": 1.25, "gap_is_direct": false, "least_direct_gap_eV": 1.32, "density_g_per_cm3": 4.92, "volume_Å3_per_atom": 29.68, "magnetic_order": "antiferromagnetic", "kind_of_order_is_decided_in_this_method": true, "net_moment_μB_per_formula_unit": 0.0, "formation_energy_with_spin_orbit_eV_per_atom": -0.462, "band_gap_with_spin_orbit_eV": 1.17, "dimensions_of_bonding": 1, "is_polar": true, "nearest_neighbours_Å": {"Fe–Cl": 2.18, "Fe–Br": 2.32, "Au–Br": 2.43}, "neighbours": {"Fe": "1 Cl at 2.18 Å and 3 Br (1 at 2.32 and 2 at 2.44 Å) [FeClBr₃ tetrahedron, angles 103 to 115°]", "Au": "4 Br (2 at 2.43, 1 at 3.25 and 1 at 3.44 Å, the nearest two 174° apart), 1 Cl at 3.28 Å and 2 Fe at 3.31 and 3.38 Å [1 more Cl at 3.49 Å]", "Br1": "1 Au at 2.43 Å and 1 Fe at 2.44 Å (Au–Br–Fe 88°)", "Br2": "1 Fe at 2.32 Å and 2 Au at 3.25 and 3.44 Å", "Br3": "1 Au at 2.43 Å and 1 Fe at 2.44 Å (Au–Br–Fe 86°)", "Cl": "1 Fe at 2.18 Å and 1 Au at 3.28 Å (Fe–Cl–Au 120°)"}, "lowest_mixture_of_other_formulas": [{"formula": "AuBr3", "space_group": "P2_1/c", "share_of_atoms": 0.444, "formation_energy_eV_per_atom": -0.172, "structure_is_from": "the Materials Project"}, {"formula": "FeBr2", "space_group": "P-3m1", "share_of_atoms": 0.25, "formation_energy_eV_per_atom": -0.838, "structure_is_from": "the Materials Project"}, {"formula": "FeCl2", "space_group": "C2/m", "share_of_atoms": 0.25, "formation_energy_eV_per_atom": -1.217, "structure_is_from": "the Materials Project"}, {"formula": "Au", "share_of_atoms": 0.056}], "energy_above_that_mixture_meV_per_atom": 113}, "notes_on_the_results": {"notes": ["DFT reaches this structure both by itself and after a learned potential has taken the relaxation's first steps. No distortion of lower symmetry was looked for, except any that an order of spins or orbitals brings, so the crystal may be unstable against one.", "The crystal's relaxation moved far from the starting structure.", "Through its 3 Br and 1 Cl, Fe shares an edge with 1 Au, and corners with 3 Au. Through its 4 Br and 1 Cl, Au shares an edge with 1 Fe, and corners with 3 Fe and 2 Au (Au–Br–Au 173°).", "The strongest bonds, judged by their lengths, form chains, and the shortest contact between those is Au–Br at 3.25 Å.", "The formation energy is relative to Fe's fitted energy, fcc Au, solid Br₂ and Cl₂'s fitted energy.", "Occupations of the d shells' natural orbitals, out of 1 for each spin, with U = 2.5 eV on Fe: Fe, majority 1.00 × 5 and minority 0.29, 0.28, 0.24, 0.13, 0.12."]}, "run_times": {"relaxation_and_ground_state": ["The learned potential PET-OMat, first guess at the structure, which DFT may not use (6 atoms): 7 s on 4 vCPUs (AMD EPYC).", "Our DFT code, r²SCAN+U+rVV10 single point, 5 runs (6 atoms): from 8 s (48 k-points, spin-polarised) to 23 s (4×4×4 k-mesh, spin-polarised) on 4 vCPUs, summing to 70 s.", "Our DFT code, r²SCAN+U+rVV10 single point, 13 runs (spin-polarised, light settings): from 6 s (12 atoms, 32 k-points) to 32 s (12 atoms, 90 k-points) on 16 vCPUs, summing to 2.9 min.", "Our DFT code, r²SCAN+U+rVV10 relaxation, 6 runs (spin-polarised): from 8 s (6 atoms, 45 k-points, 2 steps) to 40 s (12 atoms, 147 k-points, 5 steps) on 16 vCPUs (Intel Xeon), summing to 2.2 min.", "Our DFT code, r²SCAN+U+rVV10 single point with band energies, 4 runs (12 atoms, spin-polarised): from 6 s (18 k-points, bands at 15 k-points) to 42 s (147 k-points, bands at 30 k-points) on 16 vCPUs, summing to 1.7 min.", "Our DFT code, r²SCAN+U+rVV10+SOC single point with band energies (12 atoms, 18 k-points, bands at 15 k-points): 15 s on 16 vCPUs (Intel Xeon).", "Together these used 1.9 vCPU-hours."]}}